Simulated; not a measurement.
{"property": "formation energy and charge levels of a defect in a 2D semiconductor or insulator", "host": "monolayer WSe₂ (2H) under 2% biaxial tension", "formula": "WSe2", "defect": "the atoms of CH on a site of Se", "symbol": "CH_Se", "series": ["Groups on a site of Se, in monolayer WSe₂ under 2% biaxial tension, with what is put in changing", "CH_Se in monolayer WSe₂, with the biaxial strain changing"], "method": "Plane-wave PAW DFT in our DFT code, on a free-standing monolayer that repeats only in its plane, with no symmetry and no vibrations. r²SCAN+rVV10 made 75 rough relaxations in a cell of 48 sites at one k-point, from different sites, remade bonds, random moves and net spins, and from the lowest neutral shapes among 120 relaxations in a learned potential. The search had no starts from the learned potential PET-MAD. In 3,051 other cases its starts gave a neutral form over 0.1 eV (4% of a typical gap) below the other first starts' in 1.0%, and such a form of another defect in 2.4%. That test covered only neutral states. r²SCAN+rVV10 relaxed the lowest few at each charge in the main cell of 108 sites at Γ, and HSE06, which has no dispersion here, relaxed the lowest few of those, and each charge's shape at the next. r²SCAN+rVV10 also tried HSE06's lowest. rev-vdW-DF2 relaxed only r²SCAN+rVV10's lowest, or failing that HSE06's. Each of these three functionals has its own lattice, which is strained and held. Forces were brought under 0.025 eV/Å. The charges from −2 to +2 were tried. The screened hybrid is a single point on HSE06's structure. It is r²SCAN with a share of exact exchange that follows the sheet's calculated screening, from 6% at short range to 100% at long range. Spin–orbit coupling is only in the values that name it, which are single points with any moment along the normal. Each listed charge's lowest state in the main cell was tested by our DFT code's search for lower electronic states. A charged cell is corrected to a lone defect by our own form of the dielectric-slab correction (after Komsa and others, Phys. Rev. X 4, 031044), with r²SCAN+rVV10's static polarisabilities and the far atoms' potentials.", "lab_check_and_known_error": "This kind missed its lab check for levels, sites and ionisation energies, and passed it for the type of doping. The levels were measured by tunnelling in Mo and W dichalcogenides on substrates, while these sheets are free, and are themselves uncertain by 0.1 to 0.35 eV. With spin–orbit shifts added, HSE06's one-electron levels missed 21 measured depths by 0.30 eV on average (14% of the gap, against a mark of 10%), mostly by being shallower, and ordered 87% of clearly different pairs rightly. Its charge transition levels missed 12 by 0.29 eV (15%), the screened hybrid's by 0.27 (14%), and both ordered only 55% rightly. HSE06 had the measured type of doping in 24 of 26 cases, and the site, shape or spin in 10 of 14, some of them measured on thicker crystals, and two hosts' ionisation energies missed by 3% on average. Before doubtful measurements were set aside those were 25 of 29, 10 of 15 and, for three hosts, 6%. No formation energy was checked against a measurement. In r²SCAN+rVV10, and mostly in Mo and W dichalcogenides, a cell about twice as large moved formation energies and levels by 0.02 eV on average (under 1% of the mean energy or gap), though a shallow carrier's can move by 0.2. In that functional VASP repeated 49 formation energies to 0.02 eV on average (0.7% of their mean size), and 99 levels to under 0.01 eV (0.3% of the gap). In 59 cases from across this kind, a search with three times the starts found an HSE06 state that was over 0.1 eV lower (4% of a typical gap) at 10 of 195 charges, by up to 0.85 eV, though at none in a Mo or W dichalcogenide.", "definitions": "A defect counts as named while its guests stay near their sites and no other atom leaves its own by most of a bond. Other defects of the same atoms, such as swaps, weren't searched in full. Charge transition levels are thermodynamic, between the lowest shapes and spins found at each charge, and include the weakly screened energy of charging a sheet in vacuum. Of the band gaps, only the screened hybrid's and G₀W₀'s have that energy too, so a level just beyond another method's edge (a negative depth) can be inside a free sheet's gap. The screened hybrid's depths can be a few tenths of an eV too large, as its gap is mostly wider than G₀W₀'s and lacks spin–orbit coupling. A substrate or a dielectric would narrow the gap, and make donors and acceptors shallower. A carrier spreads over the cell if its mean weight on the outer half of the atoms is over 60% of that on all. A charge that is only such a carrier isn't counted, and a method that doesn't hold a charge has no value for its levels. A defect that is positive at mid-gap acts as a donor, and one that is negative as an acceptor, while a neutral one may still be a deep trap. There two charges are given where a level lies within 0.1 eV, and a neutral defect's spread carrier counts as given up. The screening length is 2π times the in-plane polarisability. One-electron levels are Kohn–Sham eigenvalues above that method's valence band, aligned by the far atoms with no charge correction. They're among the ten bands on either side of the last filled one, less those that spread over the cell. Without spin or spin–orbit coupling each holds two electrons. HSE06's solid reservoirs have r²SCAN+rVV10's cells, which are scaled to its own minimum unless they hold layers, chains or molecules. In a limit that is rich in one of the host's elements, the monolayer sets the other's, and no further compound is considered. A method in which the monolayer is unstable against its elements has no such limits. Heights count from the bent sheet, and nearest atoms are in Å from the defect's middle, with z along the normal. Moments are Hirshfeld's. A small v is a vacancy.", "notes": ["At the charge +2, r²SCAN+rVV10 didn't hold a further hole at the defect.", "At the charge +1, HSE06 didn't hold a further hole at the defect.", "At the charge -2, r²SCAN+rVV10 didn't hold a further electron at the defect."], "host_values": {"lattice_constants_Å": {"HSE06": [3.353], "r²SCAN+rVV10": [3.365], "rev-vdW-DF2": [3.37]}, "bonds_in_HSE06_Å": {"W–Se": [2.54]}, "band_gap_eV": {"HSE06": 1.79, "screened hybrid": 2.29, "r²SCAN+rVV10": 1.46, "rev-vdW-DF2": 1.37, "r²SCAN+rVV10 with spin–orbit coupling": 1.17}, "valence_band_from_the_vacuum_eV": {"HSE06": -5.56, "screened hybrid": -5.84, "r²SCAN+rVV10": -5.44, "rev-vdW-DF2": -5.41, "r²SCAN+rVV10 with spin–orbit coupling": -5.17}, "static_screening_length_in_r²SCAN+rVV10_Å": 45.5, "formation_energy_eV_per_formula_unit": {"HSE06": -1.91, "r²SCAN+rVV10": -1.59, "rev-vdW-DF2": -1.45}}, "formation_energy_when_neutral_eV": {"caution": "Some of these results are doubtful; see the notes after them.", "from graphite, H₂ gas and solid Se (P3_121)": {"HSE06": 2.49, "r²SCAN+rVV10": 2.28, "rev-vdW-DF2": 2.15}, "on the two limits": "They are lower bounds, since a guest's own compounds with the host's elements may form first, which can raise them by several eV.", "W-rich, with C from graphite and H from H₂ gas": {"HSE06": 1.53, "r²SCAN+rVV10": 1.49, "rev-vdW-DF2": 1.43}, "Se-rich, with C from graphite and H from H₂ gas": {"HSE06": 2.49, "r²SCAN+rVV10": 2.28, "rev-vdW-DF2": 2.15}, "notes_on_the_results": {"caution": ["A carrier spreads over the cell, so this value depends on the cell's size. In r²SCAN+rVV10 it moves by +0.09 eV from Γ to the zone's boundary."]}}, "charge_with_the_Fermi_level_at_mid_gap": {"HSE06": "-1", "screened hybrid": "-1", "r²SCAN+rVV10": "-1", "rev-vdW-DF2": "-1"}, "charges_stable_within_the_gap": {"HSE06": [0, -1], "screened hybrid": [0, -1]}, "charge_transition_levels": [{"transition": "(0/-1)", "caution": "Some of these results are doubtful; see the notes after them.", "from_the_vacuum_eV": {"HSE06": -5.08, "screened hybrid": -5.07, "r²SCAN+rVV10": -5.01, "rev-vdW-DF2": -4.99, "r²SCAN+rVV10 with spin–orbit coupling": -4.79}, "above_the_valence_band_eV": {"HSE06": 0.48, "screened hybrid": 0.77, "r²SCAN+rVV10": 0.43, "rev-vdW-DF2": 0.41, "r²SCAN+rVV10 with spin–orbit coupling": 0.38}, "below_the_conduction_band_eV": {"HSE06": 1.31, "screened hybrid": 1.51, "r²SCAN+rVV10": 1.03, "rev-vdW-DF2": 0.96, "r²SCAN+rVV10 with spin–orbit coupling": 0.79}, "notes_on_the_results": {"caution": ["A carrier spreads over the cell, so this is a shallow, band-like level whose depth is mostly set by the cell's size, above all in the screened hybrid. In r²SCAN+rVV10 it moves by -0.09 eV from Γ to the zone's boundary."]}}], "agreement_of_the_methods": "HSE06, r²SCAN+rVV10 and rev-vdW-DF2 agree on the sign of the formation energy from the elements, and span 0.34 eV, or 14% of the largest. HSE06, screened hybrid, r²SCAN+rVV10 and rev-vdW-DF2 agree on its charge at mid-gap. From the vacuum, the 4 functionals' (0/-1) levels span 0.09 eV, or 5% of HSE06's gap.", "states": [{"charge": 0, "method": "HSE06", "net_spin_μB": 1, "structure": "One C lies 0.59 Å inwards from a site of Se, with 1 H at 1.09 Å and 3 W at 2.12 (×2) and 2.14 Å. One H lies 0.50 Å outwards from a site of Se, with 1 C at 1.09 Å.", "largest_moments_μB": ["W 0.09", "W 0.09", "W 0.07", "W 0.07"], "Bader_charges_e": ["C -1.03", "H +0.04"], "holes_spread_over_the_cell": 1, "one_electron_levels_in_the_gap_eV": {"HSE06": [], "r²SCAN+rVV10 with spin–orbit coupling": []}, "nearest_atoms": ["C 0.00 -0.01 0.98", "H 0.00 0.01 2.07", "W 1.61 0.88 -0.10", "W -1.61 0.87 -0.10", "W 0.00 -1.85 -0.11", "Se 0.00 -0.02 -1.85", "Se -1.63 2.80 1.57", "Se 1.64 2.80 1.58", "Se 1.63 -2.85 1.58", "Se -1.63 -2.85 1.58", "Se 3.28 -0.02 1.59", "Se -3.27 -0.02 1.59"]}, {"charge": -1, "method": "HSE06", "net_spin_μB": 0, "structure": "One C lies 0.59 Å inwards from a site of Se, with 1 H at 1.09 Å and 3 W at 2.13 Å. One H lies 0.50 Å outwards from a site of Se, with 1 C at 1.09 Å.", "Bader_charges_e": ["C -1.03", "H +0.03"], "one_electron_levels_in_the_gap_eV": {"HSE06": [], "r²SCAN+rVV10 with spin–orbit coupling": []}, "charge_correction_eV": 0.72, "nearest_atoms": ["C 0.00 0.00 0.98", "H 0.00 0.00 2.07", "W 1.59 0.92 -0.10", "W 0.00 -1.83 -0.10", "W -1.59 0.92 -0.11", "Se 0.00 0.00 -1.86", "Se 1.63 -2.83 1.58", "Se -1.63 -2.83 1.58", "Se -1.63 2.82 1.58", "Se 3.26 0.00 1.58", "Se 1.64 2.82 1.58", "Se -3.26 0.00 1.58"]}], "lowest_neutral_shapes_of_the_search": [{"method": "r²SCAN+rVV10, roughly, in the small cell", "above_the_lowest_eV": 0.0, "net_spin_μB": 1, "structure": "One C lies 0.60 Å inwards from a site of Se, with 1 H at 1.09 Å and 3 W at 2.13 (×2) and 2.15 Å. One H lies 0.49 Å outwards and 0.08 Å sideways from a site of Se, with 1 C at 1.09 Å."}, {"method": "r²SCAN+rVV10, roughly, in the small cell", "above_the_lowest_eV": 1.46, "net_spin_μB": 1, "structure": "One C lies 0.72 Å inwards and 0.05 Å sideways from a site of Se, with 3 W at 2.03 and 2.06 (×2) Å. One H lies 0.10 Å from the sheet's middle plane, in a hollow, with 3 W at 1.91 Å."}, {"method": "r²SCAN+rVV10, roughly, in the small cell", "above_the_lowest_eV": 2.29, "net_spin_μB": 1, "structure": "One C lies 0.72 Å inwards from a site of Se, with 3 W at 2.02 and 2.04 (×2) Å. One H lies 1.32 Å beyond the sheet's outer plane of atoms, in line with a site of Se along the normal, with 1 Se at 1.49 Å."}], "run_times": ["r²SCAN+rVV10 single point in our DFT code (48 atoms): 22 s on 4 vCPUs (AMD EPYC).", "r²SCAN+rVV10 rough relaxations of the search, up to eight in turn, in our DFT code, 15 runs (49 atoms): 81 to 2,292 s each on 4 vCPUs (AMD EPYC 9755).", "relaxations with a learned potential, and not DFT (49 atoms): 7 s on one shared H100.", "r²SCAN+rVV10 single point in our DFT code, 4 runs (108 to 109 atoms): 76 to 293 s each on 16 vCPUs (AMD EPYC, AMD EPYC 9755, Intel Xeon).", "r²SCAN+rVV10 relaxation in our DFT code, 7 runs (109 atoms): 179 to 763 s each on 16 vCPUs (AMD EPYC 9755, Intel Xeon 6975P-C).", "HSE06 single point in our DFT code (108 atoms): 506 s on 16 vCPUs (AMD EPYC 9755).", "HSE06 relaxation in our DFT code, 3 runs (109 atoms): 17 to 45 s each on one H100.", "HSE06 search for a lower electronic state in our DFT code, 2 runs (109 atoms): 65 to 83 s each on one H100.", "r²SCAN+rVV10 search for a lower electronic state in our DFT code, 2 runs (109 atoms): 671 to 1,264 s each on 16 vCPUs (AMD EPYC 9755, Intel Xeon 6975P-C).", "screened hybrid single point in our DFT code (108 atoms): 36 s on one H100.", "screened hybrid single point with a search for a lower electronic state in our DFT code, 2 runs (109 atoms): 63 to 193 s each on one H100.", "rev-vdW-DF2 single point in our DFT code (108 atoms): 247 s on 16 vCPUs (Intel Xeon).", "rev-vdW-DF2 relaxation with a search for a lower electronic state in our DFT code, 2 runs (109 atoms): 187 to 499 s each on 16 vCPUs (AMD EPYC 9755, Intel Xeon 6975P-C).", "r²SCAN+rVV10 spin–orbit single point in our DFT code (108 atoms): 15 s on one H100.", "r²SCAN+rVV10 spin–orbit single point with a search for a lower electronic state in our DFT code, 2 runs (109 atoms): 28 to 60 s each on one H100."]}